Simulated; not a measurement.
{"formula": "Sr3CoNb2O9", "space_group": "C2/m", "property": "effective masses", "method": {"name": "r²SCAN+U without spin–orbit coupling or phonons, as the bare bands' conductivity masses, averaged over each edge's carriers at 300 K", "program": "The DFT code and BoltzTraP2 26.3.1"}, "notes": ["A carrier's mass is the harmonic mean over directions.", "The distance to the next band is the least at one k-point, among the states within 0.1 eV of the edge.", "The masses are averaged over magnetic domains.", "The moments are held in their order, which a real crystal may have lost at 300 K. Another order, even of nearly the same energy, can halve or double a heavy mass.", "These masses can depend strongly on the U, and with the same U two codes differed by a quarter in one of our tests. Real carriers in such a crystal may hop as small polarons, which are left out.", "The remaining notes are on the crystal's structure and ground state.", "In our tests on oxides, the gap in r²SCAN with a U missed measured ones by 0.5 eV on average, and was about as often too wide as too narrow.", "r²SCAN+U can choose the wrong magnetic order, or give one to a crystal that really has none.", "With a U, an order of the d orbitals can distort a crystal far more than it really does."], "caution": "Some of these results are doubtful; see the notes after them.", "values": {"electron_mass_mₑ": 0.97, "electron_masses_by_direction_mₑ": {"at 15° from [101]": 0.87, "along b": 0.96, "at 5° from [10−1]": 1.1}, "electron_density_of_states_mass_mₑ": 0.9, "effective_density_of_conduction_states_at_300_K_per_cm3": 2.2e+19, "distance_to_the_next_conduction_band_of_its_spin_eV": 0.22, "hole_mass_mₑ": 8.6, "hole_masses_by_direction_mₑ": {"along a": 4.2, "along b": 11, "along c": 43}, "hole_density_of_states_mass_mₑ": 10, "effective_density_of_valence_states_at_300_K_per_cm3": 8.1e+20, "distance_to_the_next_valence_band_of_its_spin_eV": 0.01}, "structure": {"cell": {"a": 9.822, "b": 5.665, "c": 6.966, "beta": 90.09}, "sites": [["Sr", "2a", 0, 0, 0], ["Sr", "4i", 0.3358, 0, 0.3347], ["Co", "2c", 0, 0, 0.5], ["Nb", "4i", 0.3326, 0, 0.8207], ["O", "2b", 0, 0.5, 0], ["O", "4e", 0.25, 0.25, 0], ["O", "4i", 0.1679, 0, 0.6758], ["O", "8j", 0.0854, 0.2553, 0.328]], "relaxed_in": "r²SCAN+U (U = 2.3 eV on Co)", "starting_structure": "a calculated one from the Alexandria database"}, "ground_state": {"method": "r²SCAN+U", "program": "dft", "energy_above_hull_meV_per_atom": 0, "magnetic_order": "antiferromagnetic"}, "notes_on_the_results": {"notes": ["The magnetic cell is twice as large as the crystal's primitive cell. That folds the bands, so the next band can be the same one, brought from another wavevector.", "The remaining notes are on the crystal's structure and ground state.", "The crystal's structure is within 0.1 Å of space group P-3m1.", "The crystal's relaxation began in space group P-3m1 with 15 atoms in the primitive cell, and didn't keep that symmetry."], "on_the_method": {"known_error": "We have no test on magnets or on bands as narrow as its holes', whose masses depend strongly on the functional and the U, and whose real carriers often hop as small polarons."}}, "run_times": {"this_property": ["r²SCAN+U single point with band energies, 5 runs (30 atoms, 120 k-points, spin-polarised): from 60 s (bands at 74 k-points) to 2.9 min (bands at 301 k-points) on 16 vCPUs (AMD EPYC), summing to 9.4 min.", "BoltzTraP2, band interpolation and Boltzmann transport (30 atoms, 14 bands, 597 irreducible k-points): 13 s on 4 vCPUs (AMD EPYC).", "Together these used 2.5 vCPU-hours."]}}